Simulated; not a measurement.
{"property": "hyperfine couplings of a paramagnetic defect, as ESR and ENDOR would see them", "host": "bixbyite In₂O₃", "formula": "In2O3", "defect": "P on a site of O", "symbol": "P_O", "charge": 2, "spin_S": "1/2", "method": "Every coupling is calculated by DFT, and not measured, in the plane-wave PAW program VASP 6.6.1 (a patched build), with the tensors as in Szász, Hornos, Marsman and Gali (Phys. Rev. B 88, 075202). Each is under its method's name: the screened hybrid HSE06; DD-PBE0, an unscreened hybrid with a share of 1/ε∞ = 0.232 of exact exchange (with ε∞ from r²SCAN in our DFT code); the meta-GGA r²SCAN; or the GGA PBEsol. With less exact exchange a trapped carrier tends to spread further. The cell has 160 sites, on r²SCAN's lattice from our DFT code, with one mean-value k-point, a cutoff of 400 eV and the PAW files In_d, O and P_GW. The starting structure and the spin came from an earlier search over sites, shapes and spins, in r²SCAN and HSE06 in our DFT code. HSE06 relaxed it at that spin, aiming at forces under 0.05 eV/Å. Each method was then made self-consistent at that one structure and spin, from HSE06's orbitals. To show the one k-point's error, which is probably smaller in the hybrids, PBEsol was also run on a 2×2×2 Monkhorst–Pack mesh. The contact term includes VASP's perturbative term for the core's polarisation at O, which VASP finds with a GGA's potential in every method. It leaves out the frozen core's polarisation at In and P. The calculation is scalar-relativistic, with no spin–orbit coupling, and so has no g shift and no orbital term. It has no vibrations either. Nuclear spins, moments and abundances are from EasySpin's table, after Stone (IAEA INDC(NDS)-0658 and 0650).", "lab_check": "For nuclei other than transition-metal guests' own, the method passed its check against 73 measured couplings of 45 centres: HSE06's median error in a coupling's size was 7%, with 65 within 30%. DD-PBE0's was 7%, r²SCAN's 10% and PBEsol's 19%. HSE06's median error in 16 measured quadrupole couplings' sizes was 8%, and 58 of 71 centres had the point group of their source's model. Signs weren't checked, and many of the measured values were read from abstracts or from others' tables. Another 8 measured centres have no finished calculation.", "known_error": "In tests in HSE06 on a few centres, the largest coupling of the atom with the most spin changed by up to 7% in a cell twice as large (5 centres, in SiC, AlN, Si₃N₄ and HfO₂), by up to 3% with a higher cutoff and finer grids (9 centres), and by under 1% when relaxed further (10). In the first two of those tests, weaker couplings changed by up to 11% and 6%. All of those were at the Γ point. For five more centres in smaller cells of InGaZnO₄, In₂O₃ and ZnO, three of them at a mean-value point, the higher cutoff and finer grids changed none by over 4%. In narrower gaps the spin reaches further, and the errors are larger: for Se⁺ in Si, in PBEsol, 512 sites on a mesh changed the nearest Si's coupling by about 20%, and a weaker one by over a factor of two. Each PAW file was tested on a few small radicals or free ions, against all-electron X2C in PySCF in the same functional, with the coupling's operator by our own code. Each isotope below has VASP's error in a for the worst test with s-like spin, and for the worst with pure p or d spin, whose a comes from polarisation alone, where there was such a test. Those errors are percentages of the all-electron HSE06 value, and a positive one lies on the side away from zero. With p or d spin, much of r²SCAN's and PBEsol's difference from HSE06 in a is this error in the core's treatment, so b and the atoms' spins compare the functionals more fairly. The field gradients weren't tested in that way. Quadrupole couplings of B, Zn, Ga, Ge and In may be somewhat off. Searching 47 defects again, with three times the random moves, found a state that was over 0.1 eV lower at 5 of their 154 stable charges (3%), all in oxides.", "definitions": "Couplings are for H = S·A·I, with the state's whole spin S, and include the sign of the isotope's magnetic moment. The isotropic part a is the contact term. The axial part b is half of the dipolar principal value of largest size, so an axial tensor has a + 2b along its axis and a − b across it. At g = 2, 28.0 MHz splits a line by 1 mT. Vzz is the electric field gradient's principal value of largest size, and η is |Vxx − Vyy|/|Vzz|. In the methods other than HSE06, b and Vzz are from the principal values whose axes lie nearest to HSE06's. An atom's spin is the net spin, in electrons, of all the space that is nearer to it than to any other atom, so a vacancy's is shared among its neighbours. The parts by angular momentum are those within its PAW sphere, which misses much of a diffuse orbital and can take in some of a neighbour's. Places are in Å from the defect's middle. They and the axes are in the Cartesian frame of the primitive cell below. A small v is a vacancy.", "notes": ["In the search this charge was never the lowest, at any Fermi level in the gap, so it would be seen only out of equilibrium, as after light or irradiation."], "structure_in_HSE06": {"in_words": "One P lies between the sites, with 1 O at 1.61 Å and 3 In at 2.36 to 2.74 Å. A 4-fold site of O is empty, 1.06 Å from the P. Of the host's other atoms, these have drawn apart: In–O from 2.14 to 2.80 Å.", "atoms_as_element_x_y_z_spin": ["P -0.39 0.09 -0.35 0.60", "O -1.57 0.26 -1.43 0.10", "In 1.88 1.40 -0.66 0.03", "In -0.69 -2.25 -0.57 0.01", "In 1.91 -1.39 1.65 0.00", "In -0.47 1.44 2.03 0.05", "O 0.79 -0.14 2.91 0.02", "O 3.02 0.26 0.78 0.01", "O 0.83 2.71 0.74 0.01", "O -1.96 2.31 0.79 0.05", "O 0.58 -2.97 0.92 0.00", "O 0.48 2.35 -2.09 0.02"]}, "spin_on_all_atoms_by_element": {"HSE06": {"In": 0.09, "O": 0.31, "P": 0.6}, "DD-PBE0": {"In": 0.09, "O": 0.32, "P": 0.6}, "r²SCAN": {"In": 0.08, "O": 0.34, "P": 0.58}, "PBEsol": {"In": 0.09, "O": 0.38, "P": 0.53}, "PBEsol on the mesh": {"In": 0.09, "O": 0.38, "P": 0.53}}, "isotopes": {"³¹P": {"I": "1/2", "γ/2π_MHz/T": 17.251, "natural_abundance_percent": 100.0, "tests_on_radicals": {"with s-like spin": {"all_electron_a_in_HSE06_MHz": 1159, "VASP's_error_percent": {"HSE06": 2, "r²SCAN": -4, "PBEsol": 3}}, "with pure p spin": {"all_electron_a_in_HSE06_MHz": 131, "VASP's_error_percent": {"HSE06": 14, "r²SCAN": -21, "PBEsol": 31}}, "VASP's_error_in_b_in_HSE06_percent": -1}}, "¹¹⁵In": {"I": "9/2", "γ/2π_MHz/T": 9.386, "Q_barn": 0.77, "natural_abundance_percent": 95.71, "tests_on_radicals": {"with s-like spin": {"all_electron_a_in_HSE06_MHz": 3007, "VASP's_error_percent": {"HSE06": -3, "r²SCAN": 0, "PBEsol": 1}}, "with pure p spin": {"all_electron_a_in_HSE06_MHz": -489, "VASP's_error_percent": {"HSE06": -3, "r²SCAN": 2, "PBEsol": -2}}, "VASP's_error_in_b_in_HSE06_percent": 0}}, "¹⁷O": {"I": "5/2", "γ/2π_MHz/T": -5.774, "Q_barn": -0.0256, "natural_abundance_percent": 0.038, "tests_on_radicals": {"with s-like spin": {"all_electron_a_in_HSE06_MHz": -275, "VASP's_error_percent": {"HSE06": 3, "r²SCAN": 15, "PBEsol": 6}}, "with pure p spin": {"all_electron_a_in_HSE06_MHz": -58.8, "VASP's_error_percent": {"HSE06": 5, "r²SCAN": 69, "PBEsol": 19}}, "VASP's_error_in_b_in_HSE06_percent": 2}}}, "about_the_shells": "No symmetry was imposed on the runs. The approximate point group has those of the crystal's operations that keep the nearby atoms within 0.07 Å (0.2 Å in a flexible network, if its bonds match), and the main spins and their couplings within 15%, in HSE06 or on a mesh if one was run. Spins and tensors are averaged over it, since the supercell and its k-point often have less symmetry than the defect. Where they split like nuclei by more than that, the group found is too low. A shell is the nuclei of one element that lie about as far from the defect's middle and whose principal values match within about 5% of the largest, by symmetry or by chance. Its values are their mean, and its place, neighbours and axis are those of one of them. Only the defect's own atoms, those with the most spin and the most strongly coupled are given, and none that lies nearly as close to the defect's image in the next cell. The values are for one frozen structure, whose spin can be gathered on fewer atoms than ESR finds. A real centre that hops or tunnels between like distortions shows their average, and one on another of the host's sites may differ.", "approximate_point_group": "C1", "shells": [{"nucleus": "³¹P", "count": 1, "role": "the defect's own and the one with the most spin in HSE06", "place_Å": "-0.39 0.09 -0.35", "neighbours": "1 O at 1.61 Å and 3 In at 2.36 to 2.74 Å", "spin_on_each_atom": {"HSE06": 0.601, "DD-PBE0": 0.599, "r²SCAN": 0.577, "PBEsol": 0.529, "PBEsol on the mesh": 0.529}, "spin_in_its_sphere_in_HSE06": {"s": 0.01, "p": 0.321, "d": 0.009}, "isotropic_a_MHz": {"HSE06": 86.4, "DD-PBE0": 79.1, "r²SCAN": 213, "PBEsol": 101, "PBEsol on the mesh": 100}, "axial_b_MHz": {"HSE06": 224, "DD-PBE0": 223, "r²SCAN": 217, "PBEsol": 196, "PBEsol on the mesh": 196}, "principal_values_in_HSE06_MHz": [535, -146, -129], "axis_of_b_in_HSE06": "-0.63 0.20 0.75"}, {"nucleus": "¹¹⁵In", "count": 1, "place_Å": "-0.69 -2.25 -0.57", "from_the_nearest_atom_with_the_most_spin_Å": 2.36, "neighbours": "4 O at 2.07 to 2.17 Å and 1 P at 2.36 Å", "spin_on_each_atom": {"HSE06": 0.005, "DD-PBE0": 0.005, "r²SCAN": 0.005, "PBEsol": 0.008, "PBEsol on the mesh": 0.007}, "spin_in_its_sphere_in_HSE06": {"s": -0.004, "p": -0.002, "d": 0.003}, "isotropic_a_MHz": {"HSE06": -96.4, "DD-PBE0": -93.7, "r²SCAN": -101, "PBEsol": -72.9, "PBEsol on the mesh": -77.9}, "axial_b_MHz": {"HSE06": 4.79, "DD-PBE0": 4.79, "r²SCAN": 4.83, "PBEsol": 4.97, "PBEsol on the mesh": 4.47}, "principal_values_in_HSE06_MHz": [-105, -97.8, -86.8], "axis_of_b_in_HSE06": "0.61 0.60 -0.53", "quadrupole_coupling_eQVzz/h_MHz": {"HSE06": -175, "DD-PBE0": -175, "r²SCAN": -170, "PBEsol": -162, "PBEsol on the mesh": -160}, "η_in_HSE06": 0.15}, {"nucleus": "¹¹⁵In", "count": 1, "place_Å": "1.88 1.40 -0.66", "from_the_nearest_atom_with_the_most_spin_Å": 2.64, "neighbours": "5 O at 2.09 to 2.22 Å and 1 P at 2.64 Å", "spin_on_each_atom": {"HSE06": 0.029, "DD-PBE0": 0.029, "r²SCAN": 0.024, "PBEsol": 0.026, "PBEsol on the mesh": 0.026}, "spin_in_its_sphere_in_HSE06": {"s": 0.002, "p": 0.008, "d": 0.007}, "isotropic_a_MHz": {"HSE06": 46.0, "DD-PBE0": 44.9, "r²SCAN": 17.2, "PBEsol": 50.6, "PBEsol on the mesh": 53.2}, "axial_b_MHz": {"HSE06": 14.5, "DD-PBE0": 14.5, "r²SCAN": 12.2, "PBEsol": 11.8, "PBEsol on the mesh": 12.3}, "principal_values_in_HSE06_MHz": [75.0, 32.6, 30.3], "axis_of_b_in_HSE06": "0.75 0.67 -0.02", "quadrupole_coupling_eQVzz/h_MHz": {"HSE06": 133, "DD-PBE0": 132, "r²SCAN": 125, "PBEsol": 126, "PBEsol on the mesh": 126}, "η_in_HSE06": 0.49}, {"nucleus": "¹⁷O", "count": 1, "place_Å": "-1.57 0.26 -1.43", "from_the_nearest_atom_with_the_most_spin_Å": 1.61, "neighbours": "1 P at 1.61 Å and 2 In at 2.25 to 2.26 Å", "spin_on_each_atom": {"HSE06": 0.103, "DD-PBE0": 0.103, "r²SCAN": 0.106, "PBEsol": 0.103, "PBEsol on the mesh": 0.102}, "spin_in_its_sphere_in_HSE06": {"s": 0.002, "p": 0.086}, "isotropic_a_MHz": {"HSE06": -11.1, "DD-PBE0": -10.6, "r²SCAN": -18.9, "PBEsol": -5.66, "PBEsol on the mesh": -5.96}, "core's_part_of_a_in_HSE06_MHz": 15.2, "axial_b_MHz": {"HSE06": -18.5, "DD-PBE0": -18.5, "r²SCAN": -17.8, "PBEsol": -17.3, "PBEsol on the mesh": -17.2}, "principal_values_in_HSE06_MHz": [-48.1, 7.7, 6.96], "axis_of_b_in_HSE06": "-0.63 0.26 0.73", "quadrupole_coupling_eQVzz/h_MHz": {"HSE06": 6.31, "DD-PBE0": 6.3, "r²SCAN": 6.15, "PBEsol": 5.86, "PBEsol on the mesh": 5.87}, "η_in_HSE06": 0.88}, {"nucleus": "¹¹⁵In", "count": 1, "place_Å": "-3.35 1.41 -0.64", "from_the_nearest_atom_with_the_most_spin_Å": 3.26, "neighbours": "6 O at 2.10 to 2.26 Å", "spin_on_each_atom": {"HSE06": 0.003, "DD-PBE0": 0.003, "r²SCAN": 0.004, "PBEsol": 0.005, "PBEsol on the mesh": 0.005}, "spin_in_its_sphere_in_HSE06": {"s": 0.001, "p": 0.001, "d": 0.002}, "isotropic_a_MHz": {"HSE06": 35.1, "DD-PBE0": 36.2, "r²SCAN": 44.8, "PBEsol": 58.5, "PBEsol on the mesh": 54.8}, "axial_b_MHz": {"HSE06": 3.14, "DD-PBE0": 3.21, "r²SCAN": 3.41, "PBEsol": 3.94, "PBEsol on the mesh": 3.88}, "principal_values_in_HSE06_MHz": [41.4, 32.3, 31.6], "axis_of_b_in_HSE06": "0.76 -0.54 -0.35", "quadrupole_coupling_eQVzz/h_MHz": {"HSE06": 176, "DD-PBE0": 176, "r²SCAN": 167, "PBEsol": 170, "PBEsol on the mesh": 170}, "η_in_HSE06": 0.08}, {"nucleus": "¹¹⁵In", "count": 1, "place_Å": "-0.47 1.44 2.03", "from_the_nearest_atom_with_the_most_spin_Å": 2.74, "neighbours": "5 O at 2.11 to 2.23 Å and 1 P at 2.74 Å", "spin_on_each_atom": {"HSE06": 0.045, "DD-PBE0": 0.045, "r²SCAN": 0.042, "PBEsol": 0.045, "PBEsol on the mesh": 0.044}, "spin_in_its_sphere_in_HSE06": {"s": 0.001, "p": 0.011, "d": 0.013}, "isotropic_a_MHz": {"HSE06": -2.22, "DD-PBE0": -2.84, "r²SCAN": -21.6, "PBEsol": 47.7, "PBEsol on the mesh": 51.6}, "axial_b_MHz": {"HSE06": 21.5, "DD-PBE0": 21.5, "r²SCAN": 20.0, "PBEsol": 19.9, "PBEsol on the mesh": 19.5}, "principal_values_in_HSE06_MHz": [40.8, -25.4, -22.1], "axis_of_b_in_HSE06": "-0.07 0.66 0.75", "quadrupole_coupling_eQVzz/h_MHz": {"HSE06": 219, "DD-PBE0": 218, "r²SCAN": 205, "PBEsol": 204, "PBEsol on the mesh": 204}, "η_in_HSE06": 0.12}, {"nucleus": "¹⁷O", "count": 1, "place_Å": "-1.96 2.31 0.79", "from_the_nearest_atom_with_the_most_spin_Å": 2.95, "neighbours": "4 In at 2.13 to 2.25 Å", "spin_on_each_atom": {"HSE06": 0.048, "DD-PBE0": 0.048, "r²SCAN": 0.052, "PBEsol": 0.054, "PBEsol on the mesh": 0.053}, "spin_in_its_sphere_in_HSE06": {"s": 0.002, "p": 0.039}, "isotropic_a_MHz": {"HSE06": -13.6, "DD-PBE0": -13.3, "r²SCAN": -15.0, "PBEsol": -9.65, "PBEsol on the mesh": -9.91}, "core's_part_of_a_in_HSE06_MHz": 6.5, "axial_b_MHz": {"HSE06": -7.97, "DD-PBE0": -8.0, "r²SCAN": -8.61, "PBEsol": -8.44, "PBEsol on the mesh": -8.21}, "principal_values_in_HSE06_MHz": [-29.5, -5.76, -5.48], "axis_of_b_in_HSE06": "-0.64 0.75 -0.17", "quadrupole_coupling_eQVzz/h_MHz": {"HSE06": 1.89, "DD-PBE0": 1.88, "r²SCAN": 1.82, "PBEsol": 1.83, "PBEsol on the mesh": 1.84}, "η_in_HSE06": 0.59}, {"nucleus": "¹⁷O", "count": 1, "place_Å": "2.76 -0.15 -1.96", "from_the_nearest_atom_with_the_most_spin_Å": 3.55, "neighbours": "4 In at 2.13 to 2.24 Å", "spin_on_each_atom": {"HSE06": 0.033, "DD-PBE0": 0.033, "r²SCAN": 0.036, "PBEsol": 0.038, "PBEsol on the mesh": 0.038}, "spin_in_its_sphere_in_HSE06": {"s": 0.002, "p": 0.026}, "isotropic_a_MHz": {"HSE06": -11.0, "DD-PBE0": -10.8, "r²SCAN": -11.4, "PBEsol": -9.04, "PBEsol on the mesh": -9.31}, "core's_part_of_a_in_HSE06_MHz": 4.18, "axial_b_MHz": {"HSE06": -5.06, "DD-PBE0": -5.09, "r²SCAN": -5.6, "PBEsol": -5.45, "PBEsol on the mesh": -5.55}, "principal_values_in_HSE06_MHz": [-21.1, -5.98, -5.9], "axis_of_b_in_HSE06": "0.85 -0.17 -0.49", "quadrupole_coupling_eQVzz/h_MHz": {"HSE06": 1.63, "DD-PBE0": 1.62, "r²SCAN": 1.54, "PBEsol": 1.47, "PBEsol on the mesh": 1.51}, "η_in_HSE06": 0.41}], "agreement_between_methods": {"about": "Each is against HSE06. The overlap is 1 − Σ|s − s′|/Σ(|s| + |s′|) over all atoms, and is 1 where their spins are the same. The counts and the mean are over the shells above that have a principal value of 5 MHz or more in HSE06, and the mean is of the changes' sizes, in the principal value whose axis lies nearest to that of HSE06's largest. DD-PBE0 has nearly HSE06's share of exact exchange in this host, so their agreement is little test.", "DD-PBE0": {"overlap_of_the_atoms'_spins": 1.0, "shells_with_the_same_sign_of_a": "8 of 8", "same_strongest_shell": true, "mean_change_in_the_largest_principal_value_percent": 2}, "r²SCAN": {"overlap_of_the_atoms'_spins": 0.97, "shells_with_the_same_sign_of_a": "8 of 8", "same_strongest_shell": true, "mean_change_in_the_largest_principal_value_percent": 22}, "PBEsol": {"overlap_of_the_atoms'_spins": 0.92, "shells_with_the_same_sign_of_a": "7 of 8", "same_strongest_shell": true, "mean_change_in_the_largest_principal_value_percent": 30}}, "host_crystal": {"space_group": "Ia-3", "primitive_cell_Å": ["5.0785 5.0785 5.0785", "5.0785 -5.0785 -5.0785", "-5.0785 5.0785 -5.0785"], "supercell_matrix": [[-1, 1, 0], [-1, -1, -2], [-1, -2, -1]], "nearest_image_Å": 14.4}, "run_times": ["a rough start in PBEsol or PBEsol+U, an HSE06 relaxation, and the couplings in HSE06 and then in the three other methods, and in PBEsol on a mesh, in VASP (160 atoms): 14,497 s on 32 vCPUs (AMD EPYC)."]}